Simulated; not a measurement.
{"formula": "Hg3ZrS2F6", "space_group": "P-3m1", "property": "relaxed structure and formation energy", "method": {"name": "r²SCAN", "program": "dft", "known_error": "On oxides and halides in our tests, it missed measured formation enthalpies by 0.07 eV per atom and volumes by 1% on average. Its competing phases and elements may have used any of our builds. Put on one zero, their energies agreed within 0.13 meV per atom in nine of ten, but about one magnetic run in fifty ended in another state."}, "notes": ["A learned potential took the relaxation's first steps, and DFT finished it. No distortion of lower symmetry was looked for, except any that an order of spins or orbitals brings, so the crystal may be unstable against one.", "The values with spin–orbit coupling rest on a further run, with no atom moved. All the others leave it out.", "The hull is built from a list of measured and predicted phases of these elements, in the same method. Most of those were relaxed by a learned potential and then loosely by DFT, which in a few left the potential's cell as it was.", "In our tests the cohesive energies of 22 transition metals missed by 0.4 eV per atom on average, and a compound carries its elements' errors in proportion.", "Our list of phases has no other structure of this formula, so none was compared.", "The gap of a halide in r²SCAN is typically 25 to 35% too narrow, by our tests."], "values": {"formation_energy_eV_per_atom": -2.281, "energy_above_hull_meV_per_atom": 0, "cohesive_energy_eV_per_atom": 3.8, "band_gap_eV": 4.02, "gap_is_direct": false, "least_direct_gap_eV": 4.27, "density_g_per_cm3": 6.34, "volume_Å3_per_atom": 19.01, "magnetic_order": "none", "formation_energy_with_spin_orbit_eV_per_atom": -2.28, "band_gap_with_spin_orbit_eV": 4.01, "least_direct_gap_with_spin_orbit_eV": 4.22, "dimensions_of_bonding": 3, "is_polar": false, "nearest_neighbours_Å": {"Zr–F": 2.02, "Hg–S": 2.39}, "neighbours": {"Hg": "2 S at 2.39 Å (180° apart) and 4 F at 2.70 Å", "Zr": "6 F at 2.02 Å [ZrF₆ octahedron]", "S": "3 Hg at 2.39 Å", "F": "1 Zr at 2.02 Å and 2 Hg at 2.70 Å"}, "shortest_distances_of_other_pairs_Å": {"Hg–Hg": 3.6}, "lowest_mixture_of_other_formulas": [{"formula": "Hg3S2F2", "space_group": "I2_13", "share_of_atoms": 0.583, "formation_energy_eV_per_atom": -0.899, "structure_is_from": "the Materials Project"}, {"formula": "ZrF4", "space_group": "P2_1/c", "share_of_atoms": 0.417, "formation_energy_eV_per_atom": -4.045, "structure_is_from": "the Materials Project"}], "energy_above_that_mixture_meV_per_atom": -71}, "structure": {"cell": {"a": 7.203, "c": 5.077}, "sites": [["Hg", "3e", 0.5, 0, 0], ["Zr", "1b", 0, 0, 0.5], ["S", "2d", "1/3", "2/3", 0.2312], ["F", "6i", 0.1335, 0.8665, 0.7249]], "relaxed_in": "r²SCAN", "before_relaxation": {"source": "a guess, made by putting other elements into another crystal's structure, and relaxing or resizing it with learned potentials", "space_group": "P-3m1", "cell": {"a": 7.196, "c": 5.165}, "sites": [["Hg", "3e", 0.5, 0, 0], ["Zr", "1b", 0, 0, 0.5], ["S", "2d", "1/3", "2/3", 0.227], ["F", "6i", 0.1341, 0.8659, 0.7224]]}}, "notes_on_the_results": {"notes": ["Through its 2 S and 4 F, Hg shares edges with 4 Hg, and corners with 4 Zr. Through its 6 F, Zr shares corners with 12 Hg.", "The formation energy is relative to solid Hg, ω-Zr (lower in r²SCAN than its usual form), orthorhombic S₈ and F₂ molecules.", "No moments survive from a start with parallel spins.", "The band gap is indirect, from M to Γ. The least direct gap lies at a point near k = (0.06, 0.05, 0). Here k is in the reciprocal axes of the conventional cell."]}, "run_times": {"relaxation_and_ground_state": ["The learned potential PET-MAD, first guess at the structure, which DFT may not use (12 atoms): 14 s on 4 vCPUs (AMD EPYC).", "r²SCAN single point, 2 runs (12 atoms): 7 s (36 k-points) and 12 s (60 k-points, spin-polarised) on 4 vCPUs.", "r²SCAN relaxation (12 atoms, 60 k-points, 6 steps): 11 s on 4 vCPUs (AMD EPYC).", "r²SCAN relaxation (12 atoms, 200 k-points, 2 steps): 5 s on 16 vCPUs (AMD EPYC).", "r²SCAN single point with band energies, 3 runs (12 atoms, 60 k-points): from 9 s (bands at 19 k-points) to 33 s (bands at 55 k-points) on 4 vCPUs, summing to 52 s.", "r²SCAN+SOC single point with band energies (12 atoms, 36 k-points, bands at 10 k-points): 7 s on 16 vCPUs (AMD EPYC).", "Together these used 9.6 vCPU-minutes."]}}